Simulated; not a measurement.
{"formula": "NiGa(BO3)2", "space_group": "P-1", "property": "electric field gradients and quadrupole couplings", "method": {"name": "r²SCAN+U (U = 2.4 eV on Ni)", "program": "our DFT code", "known_error": "In our tests on 74 crystals, none a known magnet or with a U, 83 quadrupole couplings lay typically 10% from the measured ones, but small ones can be far off, and in four salts with nearly degenerate d orbitals Fe's Mössbauer splittings were mostly 1.6 to 3 times too large."}, "notes": ["The gradients are for atoms at rest. Vzz is the tensor's principal value of largest size. A coupling is the size of eQVzz/h, for the isotope's tabulated quadrupole moment Q (Stone, IAEA, INDC(NDS)-0833, 2021). A site's number counts its element's sites in the structure's order.", "The gradient at Ni is less sure than the known error says. In our repeats of gradients over 0.3 × 10²¹ V/m² that passed our other checks, our DFT code's and VASP's sizes differed by over a quarter at 17 of 48 sites of Ni and 12 of 44 of Ir, against 4% of all others.", "The gradients are those of the magnetic state, whose order, uneven filling of the orbitals or slight distortion can give a site a gradient or an asymmetry that the structure's symmetry forbids. Where it makes a site's atoms differ, the largest is given. An NQR line leaves out the hyperfine field of that order, which would split it.", "The remaining notes are on the crystal's structure and ground state.", "In our tests on oxides, the gap in r²SCAN with a U missed measured ones by 0.5 eV on average, and was about as often too wide as too narrow.", "r²SCAN+U can choose the wrong magnetic order, or give one to a crystal that really has none.", "With a U, an order of the d orbitals can distort a crystal far more than it really does."], "caution": "The crystal's structure or ground state is in some doubt; see the notes after the results.", "structure": {"cell": {"a": 4.498, "b": 4.539, "c": 5.34, "alpha": 89.67, "beta": 65.57, "gamma": 61.73}, "sites": [["Ni", "1a", 0, 0, 0], ["Ga", "1g", 0, 0.5, 0.5], ["B", "2i", 0.4901, 0.7566, 0.2446], ["O", "2i", 0.1947, 0.0555, 0.2426], ["O", "2i", 0.2045, 0.2399, 0.7551], ["O", "2i", 0.4808, 0.4617, 0.2578]], "relaxed_in": "r²SCAN+U (U = 2.4 eV on Ni)", "starting_structure": "a calculated one from the Alexandria database"}, "values": {"sites": {"Ni": {"Vzz_1e21_V_per_m2": -5.88, "asymmetry": 0.06, "isotope": "61Ni", "quadrupole_coupling_size_MHz": 23.0, "highest_NQR_line_MHz": 11.5}, "Ga": {"Vzz_1e21_V_per_m2": -6.34, "asymmetry": 0.25, "Vzz_axis": "towards a neighbouring O", "isotope": "69Ga", "quadrupole_coupling_size_MHz": 26.2, "highest_NQR_line_MHz": 13.2}, "B": {"Vzz_1e21_V_per_m2": 2.8, "asymmetry": 0.13, "isotope": "11B", "quadrupole_coupling_size_MHz": 2.74, "highest_NQR_line_MHz": 1.38}, "O1": {"Vzz_1e21_V_per_m2": -11.2, "asymmetry": 0.36, "isotope": "17O", "quadrupole_coupling_size_MHz": 6.93, "highest_NQR_line_MHz": 2.03}, "O2": {"Vzz_1e21_V_per_m2": -10.2, "asymmetry": 0.41, "isotope": "17O", "quadrupole_coupling_size_MHz": 6.31, "highest_NQR_line_MHz": 1.83}, "O3": {"Vzz_1e21_V_per_m2": -8.34, "asymmetry": 0.4, "isotope": "17O", "quadrupole_coupling_size_MHz": 5.16, "highest_NQR_line_MHz": 1.51}}}, "ground_state": {"method": "r²SCAN+U", "program": "our DFT code", "energy_above_hull_meV_per_atom": 60, "magnetic_order": "antiferromagnetic"}, "notes_on_the_results": {"notes": ["By Löwdin's projections, Ga's p orbital along the axis of Vzz holds 0.43 electrons, and the two across it 0.40 each on average. These counts move charge from anions to cations, so they compare only between sites with like neighbours, and to about 0.03 electron. In our tests an imbalance of under 0.2 electron followed the gradient poorly.", "The remaining notes are on the crystal's structure and ground state.", "The crystal's relaxation began in space group R-3 with 10 atoms in the primitive cell, and didn't keep that symmetry.", "The electrons with a U may settle in several states, and this is the lowest that a search found in this cell."]}, "run_times": {"this_property": ["Our DFT code, r²SCAN+U single point with electric field gradients (20 atoms, 240 k-points, spin-polarised): 63 s on 16 vCPUs (AMD EPYC).", "Our DFT code, r²SCAN+U single point (20 atoms, 240 k-points, spin-polarised): 78 s on 16 vCPUs (Intel Xeon).", "Together these used 38 vCPU-minutes."]}}